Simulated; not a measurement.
{"formula": "Ba6ZrO8", "space_group": "Fm-3m", "property": "band gap under pressure", "method": {"name": "r²SCAN, from cells of slightly less and more volume with the shape and atoms relaxed, at 0 K", "program": "dft", "known_error": "In our tests of r²SCAN on nine mostly stiff crystals without moments, the gap's dE/d ln V was on average 1.0 eV from the measured one and its dE/dP 7 meV per GPa, though a soft crystal's error per GPa can be many times that."}, "notes": ["The remaining notes are on the crystal's structure and ground state.", "The gap in r²SCAN is typically 20 to 30% too narrow, by our tests."], "values": {"gap_slope_with_pressure_meV_per_GPa": 21.6, "gap_slope_with_log_volume_eV": -1.73, "least_direct_gap_slope_with_log_volume_eV": -1.73, "hydrostatic_bulk_modulus_GPa": 79.9}, "structure": {"cell": {"a": 10.775}, "sites": [["Ba", "24d", 0, 0.25, 0.25], ["Zr", "4a", 0, 0, 0], ["O", "8c", 0.25, 0.25, 0.25], ["O", "24e", 0.2005, 0, 0]], "relaxed_in": "r²SCAN", "starting_structure": "a calculated one from the Materials Project"}, "ground_state": {"method": "r²SCAN", "program": "dft", "energy_above_hull_meV_per_atom": 57, "band_gap_eV": 3.02, "magnetic_order": "none"}, "notes_on_the_results": {"notes": ["With 2% less and more volume (steps of 0.02 in ln V), and the shape and atoms relaxed, the pressure changes by +1.67 and −1.53 GPa, which is a bulk modulus of 79.9 GPa.", "The r²SCAN gap changes by +32 meV when squeezed and by −38 meV when stretched, so dE/d ln V is −1.73 eV and dE/dP is 21.6 meV per GPa.", "The gap stays direct, so the least direct gap has nearly the same slope."]}, "run_times": {"this_property": ["r²SCAN relaxation in a fixed cell, 3 runs (15 atoms, 5×5×5 k-mesh): from 7 s (1 step) to 8 s (2 steps) on 16 vCPUs (AMD EPYC), summing to 22 s.", "r²SCAN single point with band energies, 3 runs (15 atoms, 3×3×3 k-mesh, bands at 8 k-points): 9 to 11 s each on 4 vCPUs (AMD EPYC), summing to 31 s.", "Together these used 7.9 vCPU-minutes."]}}